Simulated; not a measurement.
{"formula": "Ru5PtGa6", "space_group": "Immm", "property": "orbital make-up of the electronic states", "method": {"name": "r²SCAN, with Löwdin's projections of the states", "program": "our DFT code", "known_error": "In our tests on 61 crystals, our DFT code and VASP agreed within 0.05 eV on a centre and 1 point on a share nine times in ten, but another choice of orbitals often changes a share by 10 to 60% of itself, and typically moves a centre by 0.1 eV, or by 0.3 for an early metal's d and 0.7 for a metal's p."}, "notes": ["Our DFT code projects the states on free atoms' orbitals, made orthogonal by Löwdin's method, and our own script averages over energy, so counts and shares are approximate.", "A shell's centre is the mean energy of the middle 80% of its filled states, over all its element's atoms, and its marks are the means around their 10% and 90% points. Its count includes its share of the bonds, so a formally empty shell has one too.", "Energies are from the Fermi level, and states are counted down to −12 eV, or −17 for Ga 4s and Ga 4p. A shell may have gaps between its marks, so its centre is a mean and needn't be a level. Weight in a distant band can pull a mark far out, and the centre too.", "Densities of states are of both spins, and are converged to about 5%, except beside narrow peaks and in dips. Those at the Fermi level are averaged over about 0.1 eV, so beside a steep edge they take in its tail.", "The rest of the states lies in shells that aren't named, such as most elements' outer s, or in no orbital, as between the atoms. Most metals' empty p shells aren't projected on, so their neighbours' counts and shares take in part of that weight.", "These states are calculated without spin–orbit coupling, which would split Pt 5d."], "values": {"filled_shells": {"Ru 4d": {"electrons_per_atom": 7.5, "centre_eV": -2.02, "lower_mark_eV": -5.1, "upper_mark_eV": -0.4}, "Pt 5d": {"electrons_per_atom": 8.9, "centre_eV": -3.82, "lower_mark_eV": -6.1, "upper_mark_eV": -1.5}, "Ga 4s": {"electrons_per_atom": 0.9, "centre_eV": -7.58, "lower_mark_eV": -9.8, "upper_mark_eV": -4.4}, "Ga 4p": {"electrons_per_atom": 2.0, "centre_eV": -4.17, "lower_mark_eV": -8.3, "upper_mark_eV": -1.2}}, "states_at_the_fermi_level_per_eV_per_atom": 0.5, "mean_states_per_eV_per_atom_in_ranges_from_the_fermi_level": {"−1.5 to 0 eV": 1.08, "−0.3 to 0 eV": 0.92, "0 to 0.3 eV": 0.31, "0 to 1.5 eV": 0.22}, "shares_at_the_fermi_level_percent": {"Ru 4d": 80, "Ga 4p": 11, "Pt 5d": 4, "Ga 4s": 1, "the rest": 4}, "states_at_the_fermi_level_per_eV_per_atom_of_its_element": {"Ru 4d": 0.97, "Pt 5d": 0.22, "Ga 4s": 0.011, "Ga 4p": 0.11}}, "structure": {"cell": {"a": 4.252, "b": 6.019, "c": 12.764}, "sites": [["Ru", "2a", 0, 0, 0], ["Ru", "4i", 0, 0, 0.341], ["Ru", "4j", 0.5, 0, 0.1693], ["Pt", "2d", 0.5, 0, 0.5], ["Ga", "4h", 0, 0.2625, 0.5], ["Ga", "8l", 0, 0.2436, 0.1705]], "relaxed_in": "r²SCAN", "starting_structure": "a calculated one from the Alexandria database"}, "ground_state": {"method": "r²SCAN", "program": "our DFT code", "energy_above_hull_meV_per_atom": 0, "magnetic_order": "none"}, "notes_on_the_results": {"notes": ["Within 1.5 eV of the Fermi level the density of states, per eV and atom and averaged over about 0.1 eV, is highest (1.35) at −1.15 eV. It stays above half of that from −2.58 to −0.03 eV, which reaches beyond those 1.5 eV. Within 1.5 eV of the Fermi level it is lowest (0.17) at +1.15 eV."]}, "run_times": {"this_property": ["Our DFT code, r²SCAN single point with density of states (12 atoms, 9×9×9 k-mesh, 16×16×16 k-mesh for the density of states): 65 s on 16 vCPUs (AMD EPYC)."]}}